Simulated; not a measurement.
{"formula": "Ba3YMnS6", "space_group": "R-3c", "property": "surface energy and work function", "of": {"face": "(0 1 -1 2)", "terminations": ["half a plane of S, with Ba at 0.75 Å beneath it as cut", "half a plane of S, with S at 0.70 Å and BaY at 1.40 Å beneath it as cut"]}, "method": {"name": "r²SCAN+rVV10 on a slab", "program": "dft", "known_error": "In our r²SCAN tests on four faces of Fe and Ni, work functions were 0.25 to 1.0 eV too low, and Fe's mean surface energy matched measurement; other magnets' are untested."}, "notes": ["The slab was started in the crystal's magnetic order, and no other was tried at the face.", "The surface stress is rough: in our test on one face of a metal, it went from 0.8 to 1.9 N/m with the mesh and the thickness.", "The moments are sizes, for each element's outermost atoms, however deep those lie. Each is within a sphere whose radius is about 0.4 of its atom's shortest bond, so a change in that bond at the face changes the value by that alone.", "The cut leaves half of one plane on each side, and a face that ends in a whole plane can have very different values.", "The cut breaks 12.1 Ba–S (3.18 to 3.31 Å), 3.0 Mn–S (2.51 Å) and 3.0 Y–S (2.73 Å) bonds per nm², for the two new faces together.", "The slab's two sides differ, so its energy and stress are their means, and any pair of numbers is in the order of the terminations.", "The slab is bare and stoichiometric. A learned potential (PET-OMat) chose its cut and starting positions, from which r²SCAN+rVV10 relaxed it, with its middle held. A reconstruction may have been missed, and no other thickness was tried.", "The remaining notes are on the crystal's structure and ground state.", "Without a U, r²SCAN+rVV10 can turn an insulating sulfide or selenide with moments into a metal, as r²SCAN did GaV₄S₈ in our tests, though most such metals had no gap in HSE06 either.", "r²SCAN+rVV10 can give a metal moments that are too large, or that the real one lacks, and can choose the wrong order."], "caution": "The crystal's structure or ground state is in some doubt; see the notes after the results.", "values": {"mean_surface_energy_J_per_m2": 0.87, "work_function_eV": [3.99, 5.08], "mean_tensile_surface_stress_averaged_over_directions_N_per_m": 0.4, "outer_atoms_move_out_from_slab_middle_A": [{"S": -0.14}, {"S": -0.1}], "moment_within_spheres_of_topmost_atoms_μB": [{"Mn": {"least": 3.49, "greatest": 4.05}}, {"Mn": {"least": 3.35, "greatest": 3.73}}], "their_moment_within_spheres_in_the_crystal_μB": [{"Mn": 3.84}, {"Mn": 3.84}]}, "structure": {"cell": {"a": 11.977, "c": 13.544}, "sites": [["Ba", "18e", 0.379, 0, 0.25], ["Y", "6a", 0, 0, 0.25], ["Mn", "6b", 0, 0, 0], ["S", "36f", 0.0275, 0.1787, 0.3873]], "relaxed_in": "r²SCAN+rVV10", "starting_structure": "a guess, made by putting other elements into another crystal's structure, and relaxing or resizing it with learned potentials", "slab": {"atoms": 44, "thickness_A": 11.3, "surface_cell": {"a": 8.26, "b": 11.98, "gamma": 90.0}}}, "ground_state": {"method": "r²SCAN+rVV10", "program": "dft", "energy_above_hull_meV_per_atom": 0, "magnetic_order": "ferromagnetic"}, "notes_on_the_results": {"notes": ["Another cut of this face gives 0.9 J/m², as the mean of its two sides.", "The remaining notes are on the crystal's structure and ground state.", "The Mn ions lie on a symmetry axis and, by a rough count from the net moment, may have their d level partly filled. Uniform strains that split it led to no clearly lower state, but no run started from a Jahn–Teller distortion that alternates from ion to ion. So r²SCAN+rVV10 could have missed a gap that needs such a distortion, or an order of the orbitals or charges.", "The ground state's Fermi level lies about 0.3 eV above a gap of about 0.7 eV, with 2 electrons between them for every 22 atoms, and about 0.3 eV below a gap of about 0.9 eV, with 2 holes between them for every 22 atoms."]}, "run_times": {"this_property": ["The learned potential PET-OMat, first guess at the structure, which DFT may not use (22 atoms): 9 s on 4 vCPUs (AMD EPYC).", "The learned potential PET-OMat, screening and relaxations of candidate slabs, 4 runs: from 1.7 min (at most 96 atoms, 1 face) to 6.6 min (at most 96 atoms, 12 faces) on 16 vCPUs (AMD EPYC), summing to 15 min.", "r²SCAN+rVV10 relaxation in a fixed cell, 6 runs (44 atoms, spin-polarised, cell with vacuum): from 1.9 min (20 k-points, 5 steps) to 4.0 min (20 k-points, 6 steps) on 16 vCPUs (AMD EPYC), summing to 19 min.", "r²SCAN+rVV10 relaxation in a fixed cell (88 atoms, 12 k-points, spin-polarised, cell with vacuum, 5 steps): 5.2 min on 32 vCPUs (AMD EPYC).", "r²SCAN+rVV10 single point, 11 runs (spin-polarised): from 72 s (22 atoms, 392 k-points) to 6.4 min (88 atoms, 20 k-points, cell with vacuum) on 16 vCPUs (AMD EPYC), summing to 33 min.", "r²SCAN+rVV10 single point with band energies (44 atoms, 35 k-points, bands at 14 k-points, spin-polarised, cell with vacuum): 3.0 min on 16 vCPUs (AMD EPYC).", "Together these used 21 vCPU-hours.", "These runs were for 7 cuts of its faces together."]}}